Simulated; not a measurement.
{"formula": "Ag2Sb", "space_group": "C2/m", "property": "relaxed structure and formation energy", "method": {"name": "r²SCAN", "program": "dft", "known_error": "On compounds other than oxides and halides in our tests, it missed measured formation enthalpies by 0.06 eV per atom and volumes by 1.6% on average. Its competing phases and elements may have used any of our builds. Put on one zero, their energies agreed within 0.13 meV per atom in nine of ten, but about one magnetic run in fifty ended in another state."}, "notes": ["A learned potential took the relaxation's first steps, and DFT finished it. No distortion of lower symmetry was looked for, except any that an order of spins or orbitals brings, so the crystal may be unstable against one.", "The values with spin–orbit coupling rest on a further run, with no atom moved. All the others leave it out.", "The hull is built from a list of measured and predicted phases of these elements, in the same method. Most of those were relaxed by a learned potential and then loosely by DFT, which in a few left the potential's cell as it was.", "In our tests the cohesive energies of 22 transition metals missed by 0.4 eV per atom on average, and a compound carries its elements' errors in proportion.", "The states at the Fermi level are averaged over about 0.1 eV.", "A label such as Ag1 counts that element's sites, in the structure's order.", "The formation energy is relative to fcc Ag and rhombohedral Sb."], "values": {"formation_energy_eV_per_atom": 0.102, "energy_above_hull_meV_per_atom": 102, "cohesive_energy_eV_per_atom": 2.66, "band_gap_eV": 0.0, "states_at_fermi_level_per_eV_per_atom": 0.33, "unenhanced_sommerfeld_coefficient_mJ_per_K2_per_mol_of_atoms": 0.79, "density_g_per_cm3": 9.06, "volume_Å3_per_atom": 20.63, "magnetic_order": "none", "formation_energy_with_spin_orbit_eV_per_atom": 0.103, "band_gap_with_spin_orbit_eV": 0.0, "states_at_fermi_level_with_spin_orbit_per_eV_per_atom": 0.33, "dimensions_of_bonding": 3, "is_polar": false, "nearest_neighbours_Å": {"Ag–Sb": 2.89, "Ag–Ag": 2.9}, "neighbours": {"Ag1": "6 Ag (2 at 2.90, 2 at 2.92 and 2 at 3.11 Å) and 5 Sb (1 at 3.01 and 4 at 3.12 Å)", "Ag2": "3 Sb (1 at 2.89 and 2 at 3.02 Å) and 9 Ag at 2.90 to 3.16 Å [anticuboctahedron]", "Sb": "8 Ag at 2.89 to 3.12 Å and 2 Sb at 3.11 Å"}, "lowest_mixture_of_other_formulas": [{"formula": "Ag", "share_of_atoms": 0.667}, {"formula": "Sb", "share_of_atoms": 0.333}], "energy_above_that_mixture_meV_per_atom": 102}, "structure": {"cell": {"a": 11.309, "b": 3.112, "c": 7.609, "beta": 112.43}, "sites": [["Ag", "4i", 0.0536, 0, 0.2793], ["Ag", "4i", 0.3657, 0, 0.9798], ["Sb", "4i", 0.332, 0, 0.3373]], "relaxed_in": "r²SCAN", "before_relaxation": {"source": "a calculated one from the Alexandria database", "space_group": "C2/m", "cell": {"a": 11.278, "b": 3.185, "c": 7.595, "beta": 112.19}, "sites": [["Ag", "4i", 0.0509, 0, 0.2811], ["Ag", "4i", 0.363, 0, 0.9768], ["Sb", "4i", 0.3329, 0, 0.3424]]}}, "notes_on_the_results": {"notes": ["Another structure of this formula, one built by analogy in space group P4/nmm, lies 44 meV per atom below the crystal. That structure has a formation energy of 0.057 eV per atom and 21.1 Å³ per atom, and is listed with 6 atoms in its primitive cell. On its own mesh of k-points, that structure's gap is zero in r²SCAN.", "No lower state came from starting with parallel spins."]}, "run_times": {"relaxation_and_ground_state": ["The learned potential PET-MAD, first guess at the structure, which DFT may not use (6 atoms): 12 s on 4 vCPUs (AMD EPYC).", "r²SCAN single point, 5 runs (6 atoms): from 12 s (108 k-points, spin-polarised) to 26 s (800 k-points) on 4 vCPUs (AMD EPYC), summing to 88 s.", "r²SCAN relaxation, 2 runs (6 atoms): 13 s (800 k-points, 4 steps) and 14 s (300 k-points, 6 steps) on 16 vCPUs (AMD EPYC).", "r²SCAN single point with band energies (6 atoms, 400 k-points, bands at 514 k-points): 11 s on 16 vCPUs (AMD EPYC).", "r²SCAN single point with density of states (6 atoms, 144 k-points, 1,152-point k-mesh for the density of states): 11 s on 16 vCPUs (AMD EPYC).", "r²SCAN+SOC single point with density of states (6 atoms, 144 k-points, 1,152-point k-mesh for the density of states): 26 s on 16 vCPUs (AMD EPYC).", "Together these used 27 vCPU-minutes."]}}